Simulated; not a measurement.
{"title": "The residual resistivity of TiN (rock salt) with Cu on sites of Ti, 2.9 for each 100 of all its sites, which is 6% of its Ti sites", "composition, at.%": {"Ti": 47.1, "N": 50.0, "Cu": 2.9}, "the perfect crystal": "TiN (rock salt), Fm-3m (225)", "series": ["The residual resistivity of TiN (rock salt) with Cu on sites of Ti", "The residual resistivity of TiN (rock salt) with defects, about 3 for each 100 of all the crystal's sites", "The residual resistivity of nitrides with Cu on sites of the other element, about 3 for each 100 of all the crystal's sites"], "method": "The Kubo–Greenwood formula, summed by our own script on the levels and velocities of plane-wave PAW DFT in VASP 6.6.1, in r²SCAN, PBEsol and LDA, all on structures that PBEsol relaxed at 520 eV on 2×2×2 k-points. Each method has one self-consistent run on each cell, on 8 other inequivalent k-points, at 400 eV, with a Gaussian smearing of 0.1 eV and the PBE PAW datasets N, Ti_pv and Cu. The runs have no spin, and no moments were tried. A periodic cell conducts perfectly by itself, so each one's conductivity, as a mean over directions, was summed with an added scattering rate η of 0.1 to 0.5 eV (a Lorentzian's half width), and fitted to 1/(ρ + aη) + cη. The result is the cells' mean ρ, and the extrapolation is our own. The atoms are at rest, so it leaves out phonons, as well as grain boundaries, surfaces, spin–orbit coupling and localisation beyond the cell.", "structures found by": "Three supercells of different shapes each had 104 Ti and 104 N sites. In each, 6 random Ti atoms were replaced by Cu. Each cell was shaken and relaxed on the learned potential PET-MAD, and PBEsol then relaxed its atoms and its cell. The disorder is frozen in, and wasn't annealed. We didn't calculate whether the crystal would hold so much, or would hold it in this form, so a real film may instead have other defects, clusters or a second phase.", "our tests": "We compared about 680 of our results with about 3 defects for each 100 sites, in PBEsol, with the dilute limit by another method and program, which they needn't match exactly. In hosts with ample carriers, about 530 defects with no spin gave a median of 0.99 times that limit, with four fifths between 0.78 and 1.22 times, and all between 0.3 and 2.5. Another 70 weak scatterers, whose limit is under 5 µΩ·cm, gave 0.8 to 2.3 times, and 34 that were run with spin 0.2 to 1.9. In semimetals and other hosts with few carriers, 46 gave 0.1 to 3.3 times. That leaves out the cases that we call unresolved and ten whose guests lay in another place, and no larger amount was compared. The functionals share these errors, so their spread is no bound on them.", "lab check": "This method narrowly passed its lab check on crystals. r²SCAN (or PBEsol, for three with moments) was off by a factor of 1.32 on average, where our limit for passing is 1.35, against the measured residual resistivities of 21 crystals with 2 to 26% of vacancies or solutes. It gave 0.6 to 1.3 times the measured value, but 3.5 times for one nitride whose perfect crystal is unstable. It put in the right order all ten pairs that differ only in amount, and whose measured values differ by over 20%. None had interstitials or exchanged atoms, and none was of NiAl, TiN, Ru, Mo, Rh or Ir.", "results": {"r²SCAN": {"the residual resistivity, in µΩ·cm": 22.2, "the same from each cell alone, µΩ·cm": [21.7, 23.7, 21.1], "the same from η of 0.2 to 0.6 eV, µΩ·cm": 24.3, "the same for the perfect crystal, which should give zero, µΩ·cm": 0.2, "states at the Fermi level, per eV and atom": 0.37, "the perfect crystal's states there": 0.41}, "PBEsol": {"the residual resistivity, in µΩ·cm": 22.5, "the same from each cell alone, µΩ·cm": [21.8, 24.4, 21.3], "the same from η of 0.2 to 0.6 eV, µΩ·cm": 24.6, "the same for the perfect crystal, which should give zero, µΩ·cm": 0.2, "states at the Fermi level, per eV and atom": 0.38, "the perfect crystal's states there": 0.42}, "LDA": {"the residual resistivity, in µΩ·cm": 22.7, "the same from each cell alone, µΩ·cm": [21.8, 24.7, 21.6], "the same from η of 0.2 to 0.6 eV, µΩ·cm": 24.8, "the same for the perfect crystal, which should give zero, µΩ·cm": 0.2, "states at the Fermi level, per eV and atom": 0.38, "the perfect crystal's states there": 0.42}}, "the methods' range, as % of their mean": 2, "the resistivity over the number of defects for each 100 of all the sites, µΩ·cm": {"r²SCAN": 7.7, "PBEsol": 7.8, "LDA": 7.9}, "each element's rough share of the states at the Fermi level within the atoms' spheres, in r²SCAN, %": {"Ti": 87, "N": 11, "Cu": 2}, "the relaxed cells, in PBEsol": {"density, g/cm³": 5.58, "the perfect crystal's density, g/cm³": 5.51, "swelling over the perfect crystal with as many sites, % by volume (unsure by 0.5 points or more)": 0.1, "the largest principal strain of any cell against the perfect crystal, at equal volumes, % (unsure by up to 2 points)": 0.2, "rms move of the atoms from their sites, Å": 0.05, "shortest and typical distance from an atom of the first element to the nearest of the second, Å": {"Cu–Cu": [2.58, 4.34], "Cu–Ti": [2.74, 2.84], "Cu–N": [1.99, 2.08], "Ti–Ti": [2.88, 2.94], "Ti–N": [2.03, 2.08], "N–N": [2.83, 2.93]}}, "the first cell": {"vectors, Å": [[6.322, -8.429, 6.315], [-10.532, -6.317, 0.002], [4.218, -6.323, -10.528]], "atoms, Å": [["N", -2.1, -16.85, -4.16], ["N", -2.11, -8.42, -8.42], ["N", 6.33, -14.75, -2.17], ["N", 8.44, -12.64, -2.11], ["N", 0.0, -16.93, -2.11], ["N", 2.09, -10.53, -6.31], ["N", 4.22, -8.43, -6.32], ["N", -4.19, -12.64, -6.25], ["N", 0.01, -14.75, -4.28], ["N", 2.11, -12.64, -4.21], ["N", 4.22, -10.53, -4.21], ["N", -4.21, -14.75, -4.21], ["N", 2.17, -14.74, -2.11], ["N", 4.21, -12.64, -2.1], ["N", 6.33, -10.53, -2.11], ["N", -2.14, -14.74, -2.1], ["N", -4.21, -8.42, -6.32], ["N", 4.15, -14.74, 0.0], ["N", 6.33, -12.58, 0.0], ["N", -2.1, -16.85, 0.01], ["N", -2.1, -10.51, -6.32], ["N", 0.0, -8.48, -6.32], ["N", 2.18, -6.32, -6.31], ["N", -6.32, -10.53, -6.3], ["N", -2.1, -12.64, -4.21], ["N", 0.0, -10.53, -4.21], ["N", 2.11, -8.42, -4.28], ["N", 4.22, -6.33, -4.22], ["N", -4.21, -10.53, -4.21], ["N", 0.01, -12.58, -2.1], ["N", 2.11, -10.6, -2.1], ["N", 4.25, -8.43, -2.1], ["N", -4.21, -12.64, -2.11], ["N", -0.01, -14.74, 0.06], ["N", 2.11, -12.64, 0.0], ["N", 4.22, -10.54, -0.01], ["N", -4.21, -14.73, 0.0], ["N", -4.21, -6.32, -4.21], ["N", 4.22, -12.65, 2.1], ["N", 6.32, -10.54, 2.1], ["N", -2.1, -14.74, 2.09], ["N", -2.1, -8.42, -4.21], ["N", 0.01, -6.32, -4.15], ["N", 2.11, -4.22, -4.21], ["N", -6.32, -8.42, -4.21], ["N", -2.09, -10.53, -2.11], ["N", -0.06, -8.4, -2.1], ["N", 2.11, -6.27, -2.11], ["N", -6.32, -10.53, -2.12], ["N", -2.11, -12.63, 0.0], ["N", 0.01, -10.53, 0.0], ["N", 2.11, -8.43, 0.06], ["N", 4.22, -6.32, 0.01], ["N", -4.21, -10.53, 0.01], ["N", 0.0, -12.64, 2.1], ["N", 2.12, -10.54, 2.1], ["N", 4.22, -8.43, 2.1], ["N", -4.2, -12.64, 2.06], ["N", -6.32, -6.31, -2.08], ["N", 2.13, -12.65, 4.21], ["N", 4.22, -10.55, 4.21], ["N", -4.2, -14.8, 4.21], ["N", -4.23, -8.42, -2.1], ["N", -2.1, -6.33, -2.11], ["N", 0.01, -4.24, -2.11], ["N", -8.42, -8.4, -2.1], ["N", -2.1, -8.43, 0.0], ["N", 0.01, -6.32, 0.02], ["N", 2.11, -4.22, 0.01], ["N", -6.32, -8.43, 0.01], ["N", -2.1, -10.53, 2.11], ["N", 0.01, -8.43, 2.11], ["N", 2.12, -6.34, 2.11], ["N", -6.32, -10.53, 2.06], ["N", -2.04, -12.65, 4.21], ["N", 0.02, -10.53, 4.21], ["N", 2.11, -8.44, 4.21], ["N", 4.12, -6.43, 4.21], ["N", 0.11, -16.75, -6.32], ["N", -6.32, -4.21, 0.01], ["N", 6.33, -16.86, -4.21], ["N", 8.44, -14.75, -4.21], ["N", 0.01, -18.97, -4.16], ["N", -4.21, -6.32, 0.0], ["N", -2.1, -4.22, 0.0], ["N", 0.01, -2.11, 0.0], ["N", -8.42, -6.32, -0.06], ["N", -4.21, -8.43, 2.09], ["N", -2.09, -6.32, 2.11], ["N", 0.01, -4.21, 2.11], ["N", -4.2, -14.81, -8.42], ["N", 2.12, -14.75, -6.32], ["N", 4.21, -12.64, -6.31], ["N", 6.27, -10.53, -6.32], ["N", -2.1, -14.69, -6.32], ["N", 2.11, -16.86, -4.21], ["N", 4.22, -14.75, -4.2], ["N", 6.33, -12.64, -4.21], ["N", -2.04, -12.64, -8.42], ["N", 0.0, -10.53, -8.42], ["N", 2.12, -8.43, -8.44], ["N", 4.15, -6.34, -8.43], ["N", -4.21, -10.46, -8.42], ["N", 0.0, -12.65, -6.31], ["Ti", 6.3, -12.61, -6.31], ["Ti", 2.09, -18.97, -4.21], ["Ti", 4.22, -16.86, -4.2], ["Ti", 6.33, -14.75, -4.28], ["Ti", 8.45, -12.64, -4.22], ["Ti", 0.04, -12.64, -8.43], ["Ti", 2.12, -10.53, -8.42], ["Ti", 4.24, -8.4, -8.41], ["Ti", -0.03, -14.71, -6.37], ["Ti", 2.12, -12.64, -6.31], ["Ti", 4.17, -10.53, -6.31], ["Ti", 0.0, -16.86, -4.22], ["Ti", 2.09, -14.75, -4.21], ["Ti", 4.21, -12.64, -4.2], ["Ti", 6.35, -10.53, -4.23], ["Ti", 0.03, -19.03, -2.06], ["Ti", 2.09, -16.78, -2.1], ["Ti", 4.3, -14.74, -2.09], ["Ti", 6.33, -12.65, -2.09], ["Ti", -2.12, -10.55, -8.42], ["Ti", 0.01, -8.41, -8.41], ["Ti", 2.04, -6.31, -8.41], ["Ti", -4.18, -14.76, -6.33], ["Ti", -2.13, -12.59, -6.33], ["Ti", 0.01, -10.58, -6.32], ["Ti", 2.09, -8.4, -6.37], ["Ti", 4.29, -6.33, -6.33], ["Ti", -2.08, -14.76, -4.24], ["Ti", 0.0, -12.65, -4.19], ["Ti", 2.1, -10.52, -4.2], ["Ti", 4.2, -8.43, -4.22], ["Ti", -2.09, -16.85, -2.06], ["Ti", 2.09, -12.72, -2.1], ["Ti", 4.21, -10.52, -2.1], ["Ti", 0.01, -16.84, -0.02], ["Ti", 2.04, -14.74, -0.02], ["Ti", 4.23, -12.66, -0.01], ["Ti", 6.32, -10.47, -0.01], ["Ti", -4.21, -10.54, -6.34], ["Ti", -2.09, -8.41, -6.32], ["Ti", 2.09, -4.24, -6.33], ["Ti", -4.2, -12.65, -4.15], ["Ti", -2.1, -10.52, -4.21], ["Ti", 0.02, -8.41, -4.22], ["Ti", 2.09, -6.34, -4.21], ["Ti", -4.2, -14.75, -2.12], ["Ti", -2.08, -12.66, -2.11], ["Ti", 0.02, -10.47, -2.1], ["Ti", 4.19, -6.34, -2.1], ["Ti", -2.07, -14.73, 0.0], ["Ti", 0.01, -12.65, -0.03], ["Ti", 2.11, -10.52, -0.02], ["Ti", 4.19, -8.43, -0.01], ["Ti", -2.11, -16.86, 2.09], ["Ti", 0.0, -14.74, 2.16], ["Ti", 2.11, -12.65, 2.1], ["Ti", 4.23, -10.54, 2.09], ["Ti", -6.32, -10.54, -4.22], ["Ti", -4.21, -8.41, -4.22], ["Ti", -2.08, -6.32, -4.22], ["Ti", 0.01, -4.24, -4.23], ["Ti", -4.21, -10.53, -2.1], ["Ti", -2.15, -8.42, -2.11], ["Ti", 0.03, -6.34, -2.05], ["Ti", 2.11, -4.17, -2.1], ["Ti", -4.21, -12.65, -0.06], ["Ti", -2.1, -10.53, 0.0], ["Ti", 0.03, -8.43, -0.02], ["Ti", 2.12, -6.34, -0.02], ["Ti", -4.21, -14.72, 2.13], ["Ti", -2.12, -12.63, 2.13], ["Ti", 0.01, -10.54, 2.1], ["Ti", 2.12, -8.42, 2.17], ["Ti", 4.23, -6.31, 2.14], ["Ti", -2.13, -14.73, 4.17], ["Ti", 0.05, -12.64, 4.22], ["Ti", 2.11, -10.55, 4.21], ["Ti", 4.25, -8.46, 4.21], ["Ti", -6.32, -8.42, -2.1], ["Ti", -4.21, -6.32, -2.1], ["Ti", -2.1, -4.22, -2.11], ["Ti", 0.01, -2.15, -2.1], ["Ti", -6.32, -10.53, -0.04], ["Ti", -4.22, -8.42, 0.02], ["Ti", -2.1, -6.33, 0.0], ["Ti", 0.02, -4.21, 0.0], ["Ti", -4.23, -10.55, 2.13], ["Ti", -2.1, -8.44, 2.12], ["Ti", 0.0, -6.32, 2.1], ["Ti", 2.13, -4.26, 2.13], ["Ti", -2.09, -10.56, 4.21], ["Ti", 0.0, -8.43, 4.22], ["Ti", -8.42, -8.41, 0.03], ["Ti", -6.34, -6.31, 0.01], ["Ti", -4.21, -4.22, 0.01], ["Ti", -2.1, -2.11, 0.02], ["Ti", -4.19, -14.74, 6.3], ["Ti", -6.34, -8.42, 2.13], ["Cu", -1.96, -17.01, -6.3], ["Cu", -4.29, -12.61, -8.48], ["Cu", -0.04, -14.82, -2.21], ["Cu", -0.03, -6.35, -6.29], ["Cu", 2.11, -8.49, -2.18], ["Cu", -4.34, -12.5, 4.23]]}, "run_times": ["relaxations with the learned potential PET-MAD, and not DFT, 4 runs (208 atoms): 20 to 33 s each on 4 vCPUs (AMD EPYC).", "PBEsol relaxation, in VASP, 4 runs (208 atoms): 1,105 to 5,803 s each on 32 vCPUs (AMD EPYC).", "r²SCAN single point with optical matrix elements, in VASP, 6 runs (208 atoms): 2,061 to 2,924 s each on 32 vCPUs (AMD EPYC).", "PBEsol single point with optical matrix elements, in VASP, 6 runs (208 atoms): 1,617 to 3,200 s each on 32 vCPUs (AMD EPYC).", "LDA single point with optical matrix elements, in VASP, 6 runs (208 atoms): 1,536 to 2,519 s each on 32 vCPUs (AMD EPYC, Intel Xeon)."]}